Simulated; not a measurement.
{"formula": "Rb2SrP2O7", "space_group": "C2/c", "property": "refractive index and optical absorption", "method": {"name": "r²SCAN by independent particles, moved to HSE06's gap, without excitons, local fields, phonons or spin–orbit coupling", "program": "dft", "known_error": "In our tests on 54 crystals with direct gaps over 1.2 eV, it missed the refractive index measured below the gap by 3% on average, while Abbe numbers were about a quarter too high, and absorption near the edge was often only half the measured."}, "notes": ["The onsets share the error of HSE06's gap. In our tests on 19 crystals other than halides to which it gave over 6 eV, HSE06 missed the measured gap, mostly an edge of absorption, by 0.65 eV on average, and was usually too narrow.", "The remaining notes are on the crystal's structure and ground state.", "The gap in r²SCAN is typically 20 to 30% too narrow, by our tests."], "values": {"refractive_index_at_long_wavelengths": 1.58, "electronic_permittivity": 2.48, "refractive_index_at_589_nm": 1.59, "refractive_index_at_589_nm_by_polarisation": {"nearly perpendicular to the ab plane": 1.57, "at 7° from a": 1.59, "along b": 1.6}, "birefringence_at_long_wavelengths": 0.024, "birefringence_at_589_nm": 0.025, "abbe_number": 78, "onset_of_direct_absorption_at_1_per_μm_eV": 7.76, "onset_above_band_gap_eV": 1.17, "onset_of_direct_absorption_at_10_per_μm_eV": 8.61, "direct_absorption_at_589_nm_per_μm": 0, "efficiency_of_an_ideal_solar_cell_0.5_μm_thick_by_direct_absorption_percent": 0.0}, "structure": {"cell": {"a": 10.293, "b": 5.884, "c": 13.477, "beta": 107.02}, "sites": [["Rb", "8f", 0.149, 0.2182, 0.6664], ["Sr", "4c", 0.25, 0.25, 0], ["P", "8f", 0.0268, 0.2743, 0.3648], ["O", "4e", 0, 0.1575, 0.25], ["O", "8f", 0.1007, 0.5023, 0.8643], ["O", "8f", 0.115, 0.3058, 0.1234], ["O", "8f", 0.1103, 0.0943, 0.4357]], "relaxed_in": "r²SCAN", "starting_structure": "a measured one from the Crystallography Open Database"}, "ground_state": {"method": "r²SCAN", "program": "dft", "energy_above_hull_meV_per_atom": 0, "magnetic_order": "none"}, "notes_on_the_results": {"notes": ["Every transition is moved up by 1.06 eV, which makes the least direct gap 6.59 eV, as in HSE06. That is also its band gap.", "The transition across r²SCAN's least direct gap, at Γ, is weak: its Kane energy 2|p|²/m is 0.03 eV, as a mean over polarisations. That is summed over the 2 transitions within about 0.03 eV of the lowest. The first transition at that point whose mean Kane energy is 1 eV or more lies 1.32 eV higher.", "Direct absorption that is under 1 per μm, but can still matter in a thick piece, begins at the least direct gap of 6.59 eV.", "Some polarisation reaches 1 per μm at 7.30 eV, and at 7.92 eV all of them do, a spread of 0.62 eV. The first polarisation lies along a and the last at 4° from c, 76° apart.", "Up to 14 eV, the mean ε₂, smoothed, has peaks of 2.7 at 10.2 eV and 2.6 at 11.0 eV."]}, "run_times": {"this_property": ["HSE06 single point with band energies (24 atoms, 15 k-points, bands at 5 k-points): 24 s on 16 vCPUs (AMD EPYC).", "r²SCAN single point with independent-particle optics, 2 runs (24 atoms, 50 k-points): 33 s (1 k-point for the optics, 64 empty bands) and 12 min (96 empty bands) on 4 vCPUs (AMD EPYC).", "Together these used 58 vCPU-minutes."]}}